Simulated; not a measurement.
{"material": "amorphous HfAl₂O₅", "defect": "W in place of Hf", "method": "These results are calculated by density functional theory, in the hybrid HSE06 unless a key names another functional. The film is modelled by 6 periodic cells, with no surface, which were chosen from 8 for a low energy and a wide gap. First the learned potential PET-MAD-S 1.6 quenched them from the melt at about 70 K/ps, with springs to keep hot anions from pairing. r²SCAN then aged each by keeping whichever of over 100 local disturbances lowered it, and r²SCAN+rVV10 relaxed it to zero stress. Plain r²SCAN then relaxed its atoms once more. Each site is a random Hf atom of a cell. The film only relaxes about the defect, and isn't melted or annealed with it, so an impurity that was there during growth may be bonded otherwise. Our plane-wave PAW DFT code relaxed each charge at fixed volume and spin, first in r²SCAN (500 eV) from distorted starts and from the neighbouring charges' structures, and then in HSE06 (450 eV) from the best of those, at the k-point (¼, ¼, ¼), with Γ too for the band edges. Spin–orbit coupling and zero-point motion are left out. Charged cells have Kumagai and Oba's correction, and vertical levels that of Gake et al., both in our own code, with the film's dielectric constants from perturbation theory in r²SCAN, at Γ in one to three of its cells.", "known_error": "In our tests, mostly on vacancies, H and main-group guests in oxides and nitrides, a site's thermodynamic level in HSE06 moved by 0.05 eV in VASP at the same structures (root mean square), by 0.2 in a cell four times as large, and by 0.2 with 60% more starts, which moved a mean of six sites by 0.1. Most hardly moved, and a few by 1 eV or more. Those starts moved HSE06's vertical levels by 0.4 eV, and formation energies in both HSE06 and r²SCAN by 0.2, apart from two sites in Si₃N₄. Where we compared them, HSE06's gaps of such cells lay from about 1.5 eV under measured ones (SiO₂ and AlN) to about 1 over (Nb₂O₅), so whether a level near an edge is in a real film's gap isn't settled.", "check_against_measurements": "In HSE06, eleven vertical levels in amorphous oxides were 0.9 eV from measured absorption, photoemission and detrapping energies (root mean square), which misses our bar of 0.6, though an absorption also has the attraction that these leave out. The error in a change was 1.2 eV, against 2.1 for predicting none. HSE06's thermodynamic levels in two silicate glasses failed against redox potentials in melts: under 80% of pairs were in order, and changes were worse than predicting none. A melt compensates each charge and these cells don't, and the errors follow the defect's charge, by about 1 eV for each unit.", "definitions": "A level is the Fermi level at which two relaxed charges are equal in energy, whatever barrier lies between them. A vertical level keeps the atoms of its first charge, and has no attraction between electron and hole. Each method's edges are its own highest filled and lowest empty levels of the same cell with nothing added. They can be tail states, and they and the film's own traps can lie on the miscoordinated atoms that a fast quench leaves. U is the level at which a charge gains an electron less that at which it loses one. It is given only at sites where every carrier is on or beside the defect, and the spin on the W changes in both steps with no bond between anions made or broken, so its mean needn't be the difference of the mean levels. A carrier counts as spread if under about half of it lies in a sphere of 15 atoms' volume. So small a cell can't hold a shallow, hydrogen-like state. A state with no unpaired electron is spin-restricted. Each method has its own state of each charge, which is the lowest that it found, except that one with a spread carrier has to be 0.7 eV lower to count, and one with a carrier trapped elsewhere 0.5 eV. Charges that weren't tried can be lower, as the film itself can trap further carriers. A bond is any contact within 0.45 Å of the covalent radii's sum that no third atom bridges at over 80°. Formation energies have the Fermi level at the method's own valence edge, and exchange atoms with bcc W and hcp Hf. They leave out what the glass itself gained, where undoing the defect shows a gain. If the W held all the change, its formal valence would be the charge plus 4. An atom's spin or share is that in its Voronoi cell.", "charges_tried": ["+2", "+1", "0", "−1"], "site": "6 of 6", "place_angstrom": [2.41, 3.09, 0.57], "bonds_of_the_Hf_that_was_there_in_r2scan": "O at 2.04, O at 2.09, O at 2.13, O at 2.14, O at 2.18, O at 2.18, O at 2.21 Å", "the_host_cells_atoms_by_number_of_bonds_in_r2scan": {"Al": {"4": 12, "5": 16}, "Hf": {"5": 1, "6": 6, "7": 6, "8": 1}, "O": {"2": 1, "3": 59, "4": 10}}, "structure_before_relaxing_made_from_the_r2scan_host": {"lattice_angstrom": [[10.791, 0.1, -0.042], [0.098, 10.955, 0.252], [-0.041, 0.252, 10.757]], "positions_angstrom": {"Al1": [6.26, 1.24, 0.0], "Al2": [2.2, 8.17, 2.0], "Al3": [8.25, 2.68, 8.55], "Al4": [1.73, 4.39, 8.65], "Al5": [5.03, 7.85, 1.93], "Al6": [6.22, 3.87, 6.17], "Al7": [8.32, 8.06, 10.44], "Al8": [5.21, 2.36, 2.54], "Al9": [2.79, 6.66, 9.93], "Al10": [5.79, 10.55, 2.61], "Al11": [7.37, 8.32, 4.0], "Al12": [9.44, 3.88, 0.47], "Al13": [7.8, 1.38, 5.52], "Al14": [8.97, 5.98, 2.09], "Al15": [10.79, 7.15, 8.44], "Al16": [3.87, 10.4, 11.01], "Al17": [1.21, 5.73, 1.28], "Al18": [8.58, 11.52, 2.58], "Al19": [5.78, 8.23, 9.68], "Al20": [8.44, 5.61, 4.8], "Al21": [10.71, 4.69, 6.47], "Al22": [3.26, 4.06, 3.18], "Al23": [4.01, 8.1, 4.74], "Al24": [6.09, 8.08, 6.47], "Al25": [4.8, 5.66, 8.22], "Al26": [1.66, 9.48, 9.8], "Al27": [0.92, 7.46, 5.62], "Al28": [5.47, 5.59, 3.84], "Hf29": [10.23, 8.89, 2.64], "Hf30": [9.37, 9.44, 5.95], "Hf31": [7.17, 10.64, 8.34], "Hf32": [10.33, 0.57, 7.71], "Hf33": [10.05, 2.88, 3.55], "Hf34": [2.32, 0.38, 2.7], "Hf35": [3.43, 1.25, 8.37], "Hf36": [2.83, 5.14, 5.9], "Hf37": [5.97, 4.76, 0.58], "Hf38": [10.67, 1.09, 0.13], "Hf39": [4.91, 0.54, 5.57], "Hf40": [1.71, 1.91, 5.59], "Hf41": [7.77, 5.65, 8.47], "O42": [0.86, 5.72, 5.5], "O43": [2.72, 6.77, 0.94], "O44": [7.21, 1.45, 9.35], "O45": [5.57, 7.2, 4.8], "O46": [9.09, 5.53, 6.43], "O47": [10.81, 8.14, 6.98], "O48": [5.6, 0.9, 3.52], "O49": [2.68, 7.49, 5.71], "O50": [5.9, 4.79, 9.34], "O51": [7.29, 10.73, 6.12], "O52": [8.58, 4.13, 9.64], "O53": [1.34, 9.62, 2.91], "O54": [8.56, 1.6, 7.09], "O55": [5.67, 6.25, 2.12], "O56": [6.11, 2.66, 1.03], "O57": [10.48, 11.08, 5.95], "O58": [9.45, 4.78, 3.56], "O59": [13.15, 9.38, 0.61], "O60": [-0.23, 8.3, 4.61], "O61": [5.24, 0.49, 7.6], "O62": [3.12, 10.33, 9.27], "O63": [6.23, 6.52, 7.42], "O64": [3.43, 2.3, 2.33], "O65": [1.74, 5.21, 10.32], "O66": [4.63, 0.95, 10.21], "O67": [6.18, 8.89, 2.85], "O68": [10.48, 3.11, 5.49], "O69": [4.88, 9.38, 5.66], "O70": [2.99, 0.43, 4.6], "O71": [7.94, 4.74, 1.31], "O72": [0.72, 7.22, 2.28], "O73": [6.04, 8.93, 8.05], "O74": [3.65, 8.19, 3.02], "O75": [0.9, 1.64, 3.52], "O76": [6.84, 4.92, 4.86], "O77": [8.54, 1.55, 3.9], "O78": [2.66, 2.94, 9.29], "O79": [6.27, 2.23, 5.59], "O80": [9.27, 2.2, 1.54], "O81": [0.21, 5.32, 8.19], "O82": [8.55, 9.76, 3.69], "O83": [9.18, 7.19, 9.13], "O84": [7.08, 11.22, 1.61], "O85": [5.12, 3.91, 3.25], "O86": [10.29, 5.37, 1.04], "O87": [3.62, 1.88, 6.47], "O88": [7.38, 3.86, 7.48], "O89": [9.89, 10.69, 1.68], "O90": [5.02, 8.71, 0.38], "O91": [1.57, 3.71, 6.96], "O92": [3.66, 5.63, 4.08], "O93": [1.4, 7.78, 9.37], "O94": [8.26, 6.88, 3.54], "O95": [2.59, 3.49, 4.71], "O96": [9.1, 9.95, 7.92], "O97": [0.3, 10.55, 9.79], "O98": [7.71, 8.2, 5.74], "O99": [4.42, 7.06, 9.39], "O100": [9.05, 7.74, 1.29], "O101": [0.27, 3.23, 10.95], "O102": [1.8, 1.01, 0.75], "O103": [1.81, 4.34, 2.19], "O104": [6.94, 6.92, 10.24], "O105": [2.96, 5.63, 8.12], "O106": [7.37, 9.47, 10.03], "O107": [9.83, 1.94, 9.12], "O108": [1.49, 0.99, 7.46], "O109": [4.17, 10.64, 2.01], "O110": [4.07, 4.28, 0.65], "O111": [4.7, 4.6, 6.67], "W112": [2.41, 3.09, 0.57]}}, "gap_in_hse06_ev": 5.51, "gap_in_r2scan_ev": 4.44, "levels": [{"charges": "+2/+1", "above_valence_edge_in_hse06_ev": 2.54, "below_conduction_edge_in_hse06_ev": 2.97, "above_valence_edge_in_r2scan_ev": 1.89}, {"charges": "+1/0", "above_valence_edge_in_hse06_ev": 3.6, "below_conduction_edge_in_hse06_ev": 1.91, "above_valence_edge_in_r2scan_ev": 2.88}, {"charges": "0/−1", "above_valence_edge_in_hse06_ev": 5.12, "below_conduction_edge_in_hse06_ev": 0.38, "above_valence_edge_in_r2scan_ev": 4.25}], "vertical_levels": [{"from_charge": "+2", "to_charge": "+1", "above_valence_edge_in_hse06_ev": 3.71, "below_conduction_edge_in_hse06_ev": 1.8}, {"from_charge": "+1", "to_charge": "+2", "above_valence_edge_in_hse06_ev": 1.44, "below_conduction_edge_in_hse06_ev": 4.07}, {"from_charge": "+1", "to_charge": "0", "above_valence_edge_in_hse06_ev": 4.74, "below_conduction_edge_in_hse06_ev": 0.77}, {"from_charge": "0", "to_charge": "+1", "above_valence_edge_in_hse06_ev": 2.47, "below_conduction_edge_in_hse06_ev": 3.04}, {"from_charge": "−1", "to_charge": "0", "above_valence_edge_in_hse06_ev": 3.32, "below_conduction_edge_in_hse06_ev": 2.19}], "u_by_charge_in_hse06_ev": {"+1": 1.06, "0": 1.53}, "states_in_hse06": [{"charge": "+2", "unpaired_electrons": 0, "lowest_of_the_charges_tried_at_fermi_levels": "below 2.54 eV", "formation_energy_in_r2scan_ev": 1.47, "correction_included_in_hse06_ev": 0.43, "bonds_of_the_added_W": "O at 1.79, O at 1.96, O at 1.98, O at 2.00, O at 2.01, O at 2.08, O at 2.15 Å", "unpaired_electrons_tried_in_either_method": [0], "starts": {"HSE06": 1, "r²SCAN": 7}, "largest_force_ev_per_angstrom": 0.032, "relaxed_positions_of_atoms_that_moved_over_0.15_angstrom": {"O78": [2.52, 2.93, 9.4], "O85": [5.09, 3.97, 3.03], "O101": [0.4, 3.25, 11.03], "O102": [1.92, 1.14, 0.7], "O103": [1.9, 4.31, 2.06], "O110": [3.95, 3.97, 0.42]}}, {"charge": "+1", "unpaired_electrons": 1, "carriers": "on or beside the defect", "lowest_of_the_charges_tried_at_fermi_levels": "above 2.54 eV and below 3.60 eV", "formation_energy_in_r2scan_ev": 3.36, "correction_included_in_hse06_ev": 0.07, "bonds_of_the_added_W": "O at 1.84, O at 2.02, O at 2.02, O at 2.05, O at 2.09, O at 2.13, O at 2.18 Å", "atoms_with_most_spin": [{"atom": "W112", "spin": 0.76}], "unpaired_electrons_tried_in_either_method": [1], "starts": {"HSE06": 1, "r²SCAN": 8}, "largest_force_ev_per_angstrom": 0.045, "relaxed_positions_of_atoms_that_moved_over_0.15_angstrom": {"O85": [5.13, 3.96, 3.07], "O110": [3.94, 4.15, 0.55]}}, {"charge": "0", "unpaired_electrons": 2, "carriers": "on or beside the defect", "lowest_of_the_charges_tried_at_fermi_levels": "above 3.60 eV and below 5.12 eV", "formation_energy_in_r2scan_ev": 6.24, "bonds_of_the_added_W": "O at 2.00, O at 2.10, O at 2.10, O at 2.10, O at 2.11, O at 2.14, O at 2.16 Å", "atoms_with_most_spin": [{"atom": "W112", "spin": 1.5}], "unpaired_electrons_tried_in_either_method": [0, 2], "starts": {"HSE06": 1, "r²SCAN": 12}, "largest_force_ev_per_angstrom": 0.024}, {"charge": "−1", "unpaired_electrons": 1, "carriers": "on or beside the defect", "lowest_of_the_charges_tried_at_fermi_levels": "above 5.12 eV", "formation_energy_in_r2scan_ev": 10.49, "correction_included_in_hse06_ev": 0.16, "bonds_of_the_added_W": "O at 2.09, O at 2.11, O at 2.12, O at 2.15, O at 2.16, O at 2.16, O at 2.23 Å", "atoms_with_most_spin": [{"atom": "W112", "spin": 0.85}], "other_minima": [{"uncorrected_energy_over_this_in_hse06_ev": -0.27, "unpaired_electrons": 1, "carriers": "some trapped elsewhere in the film"}, {"uncorrected_energy_over_this_in_hse06_ev": 0.15, "unpaired_electrons": 3}], "unpaired_electrons_tried_in_either_method": [1, 3], "starts": {"HSE06": 3, "r²SCAN": 13}, "largest_force_ev_per_angstrom": 0.028, "relaxed_positions_of_atoms_that_moved_over_0.15_angstrom": {"Al12": [9.5, 3.87, 0.31], "Al13": [7.92, 1.45, 5.4], "Al18": [8.67, 11.92, 2.45], "Al22": [3.36, 4.15, 3.03], "Hf33": [10.73, 3.28, 3.11], "Hf37": [5.85, 4.74, 0.73], "O44": [7.12, 1.49, 9.2], "O46": [9.14, 5.4, 6.36], "O50": [5.78, 4.8, 9.49], "O54": [8.79, 1.87, 6.91], "O56": [5.96, 2.66, 0.95], "O68": [10.81, 3.28, 5.16], "O71": [7.87, 4.77, 1.18], "O75": [0.94, 1.48, 3.59], "O80": [9.46, 2.39, 1.42], "O82": [8.59, 9.53, 3.85], "O84": [7.17, 11.37, 1.56], "O85": [5.26, 3.91, 3.18], "O88": [7.25, 3.9, 7.56], "O95": [2.74, 3.49, 4.64], "O101": [0.32, 3.22, 10.49], "O102": [1.9, 0.99, 0.63], "O103": [1.6, 4.36, 2.43], "O107": [9.64, 1.75, 9.18], "O110": [3.84, 4.38, 1.14], "W112": [2.22, 3.11, 0.69]}}]}